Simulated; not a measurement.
{"formula": "CrHfSnO6", "space_group": "P-31c", "property": "electric field gradients and quadrupole couplings", "method": {"name": "r²SCAN+U (U = 1 eV on Cr)", "program": "dft", "known_error": "In our tests on 74 crystals, none a known magnet or with a U, 83 quadrupole couplings lay typically 10% from the measured ones, but small ones can be far off, and in four salts with nearly degenerate d orbitals Fe's Mössbauer splittings were mostly 1.6 to 3 times too large."}, "notes": ["The gradients are for atoms at rest. Vzz is the tensor's principal value of largest size. A coupling is the size of eQVzz/h, for the isotope's tabulated quadrupole moment Q (Stone, IAEA, INDC(NDS)-0833, 2021).", "Spin–orbit coupling is left out, which can move the gradients at and beside Hf and Sn. In our tests it moved some heavy elements' by next to nothing, and Bi's in Bi₂Se₃ by over half.", "The gradients are those of the magnetic state, whose order, uneven filling of the orbitals or slight distortion can give a site a gradient or an asymmetry that the structure's symmetry forbids. Where it makes a site's atoms differ, the largest is given. An NQR line leaves out the hyperfine field of that order, which would split it.", "The remaining notes are on the crystal's structure and ground state.", "r²SCAN+U can choose the wrong magnetic order, or give one to a crystal that really has none."], "caution": "The crystal's structure or ground state is in some doubt; see the notes after the results.", "structure": {"cell": {"a": 5.107, "c": 8.88}, "sites": [["Cr", "2c", "1/3", "2/3", 0.25], ["Hf", "2d", "2/3", "1/3", 0.25], ["Sn", "2b", 0, 0, 0], ["O", "12i", 0.0218, 0.3514, 0.1298]], "relaxed_in": "r²SCAN+U (U = 1 eV on Cr)", "starting_structure": "a calculated one from the Alexandria database"}, "values": {"sites": {"Cr": {"Vzz_1e21_V_per_m2": 8.73, "asymmetry": 0.0, "isotope": "53Cr", "quadrupole_coupling_size_MHz": 31.7, "highest_NQR_line_MHz": 15.8}, "Hf": {"Vzz_1e21_V_per_m2": 16.2, "asymmetry": 0.0, "isotope": "177Hf", "quadrupole_coupling_size_MHz": 1324, "highest_NQR_line_MHz": 284}, "Sn": {"Vzz_1e21_V_per_m2": 0.041, "asymmetry": 0.0}, "O": {"Vzz_1e21_V_per_m2": 7.79, "asymmetry": 0.43, "Vzz_axis": "at 30° to its shortest bond (to Cr)", "isotope": "17O", "quadrupole_coupling_size_MHz": 4.82, "highest_NQR_line_MHz": 1.4}}}, "ground_state": {"method": "r²SCAN+U", "program": "dft", "energy_above_hull_meV_per_atom": 147, "magnetic_order": "ferromagnetic"}, "notes_on_the_results": {"notes": ["By Löwdin's projections, O's p orbital along the axis of Vzz holds 1.55 electrons, and the two across it 1.72 each on average. These counts move charge from anions to cations, so they compare only between sites with like neighbours, and to about 0.03 electron. In our tests an imbalance of under 0.2 electron followed the gradient poorly.", "The remaining notes are on the crystal's structure and ground state.", "The gap depends on the magnetic order: on the k-points of the final runs in r²SCAN+U, an order with opposed spins at +5.5 meV per Cr has a gap about 0.3 eV wider than the given order's.", "The electrons with a U may settle in several states, and this is the lowest that a search found in this cell.", "In our tests on oxides of tetravalent or pentavalent Cr, so narrow a gap in r²SCAN with a U was typically a quarter of HSE06's. So it may be several times too narrow, though the only one that we could set against measurement was too wide."]}, "run_times": {"this_property": ["r²SCAN+U single point with electric field gradients (18 atoms, 320 k-points, spin-polarised): 23 s on 16 vCPUs (AMD EPYC).", "r²SCAN+U single point (18 atoms, 320 k-points, spin-polarised): 28 s on 16 vCPUs (AMD EPYC).", "Together these used 14 vCPU-minutes."]}}